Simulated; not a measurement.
{"material": "amorphous Lu₂Si₂O₇ on GaN", "family": "amorphous insulators on GaN and silicon carbide", "design": {"channel": "GaN", "host": "Si", "guest": "Lu", "share": 0.5, "nitrogen": 0}, "what": "band alignment of amorphous Lu₂Si₂O₇ on GaN(0001)", "method": "The line-up is the mean of 10 stacks in r²SCAN, and the insulator's edges are the median of 6 vibrating cells in dielectric-dependent PBE0. All were quenched with the learned potential PET-MAD. The channel's edges are HSE06's, with spin–orbit coupling. The code is our DFT code, but for the channel's lattice and spin–orbit shift and the permittivity, which are VASP's. The interfaces are abrupt, with no interlayer. A stack has a gap if r²SCAN gives it over 0.3 eV at its one k-point. The others are averaged in, and the barriers are unsound if they are the majority. The optical permittivity is from r²SCAN in VASP.", "check_against_measurements": {"summary": "Barriers for holes were compared with 18 photoemission values from three groups, mostly of simple oxides on GaN. A change of insulator within one group's values was 0.63 eV off, against 1.03 eV for predicting no change, but among the metal oxides alone it was hardly better than predicting no change. Barriers for electrons failed the same check (1.6 eV off, no better than no change), and oxynitrides, the interface's own dipole and the other properties are unchecked.", "properties": {"barrier for holes": {"bar": "missed, with an error in a change of 0.63 eV, where 0.5 was allowed and predicting no change gives 1.03", "least_change_taken_as_resolved": "0.65 eV"}}, "failed": {"barrier for electrons": "an error in a change of 1.63 eV, against a bar of 0.50 and 1.60 for predicting no change"}}, "known_limit": "Against 12 measured cases on GaN and SiC, ten of this method's conduction edges were within about 0.8 eV, as often high as low. MgO's was about 3 eV too low, and that of an oxide of Al and Ti 1.5 eV too high. So a change in the barrier for electrons between insulators was no better than predicting none.", "caveats": ["By our own rule, a cell is partly crystallised if its cations' strongest Bragg peak is over half a perfect crystal's. Glassy ones have 0.15 to 0.4 of it, and some lie between.", "The hybrid's gaps of these glasses can miss those of real films by about 2 eV either way. Silica's is 9.9 eV against a measured 8.9 (Afanas'ev and Stesmans, 2000), and MgO's barriers on GaN are 2.3 eV for holes and 0.1 for electrons, against a measured 1.2 and 2.8 (Supardan and colleagues, 2019)."], "against_photoemission": "This very pair wasn't compared. In the check's SiO₂ on GaN, the barrier for holes is within 0.1 eV of the median of 2 series of measurements (whose values span 1.2 eV). This design may miss by another amount.", "percent_of_stacks_with_a_gap": 100.0, "channel_gap_ev": 3.154, "values": {"electron_barrier_ev": 2.745, "hole_barrier_ev": 1.521, "insulator_gap_ev": 7.419, "density_g_cm3": 5.591, "optical_permittivity": 2.824}, "standard_errors_of_sampling": {"electron_barrier_ev": 0.098, "hole_barrier_ev": 0.112, "insulator_gap_ev": 0.107, "density_g_cm3": 0.045, "optical_permittivity": 0.023}, "partly_crystallised_but_counted_with_the_rest": {"stacks": "0 of 10", "cells_of_the_glass": "0 of 6"}, "definitions": "The barrier for holes is the channel's valence edge less the insulator's, and that for electrons is the insulator's conduction edge less the channel's. By our own rule, the glass's valence edge passes over one filled level for every 20 anions, which in oxides usually puts it 0.2 to 0.7 eV under the highest, and with nitrogen can put it further. Its conduction edge passes over up to as many empty levels that are spread over fewer than ten atoms.", "run_times": ["r²SCAN and HSE06 on the channel's crystal in our DFT code (4 atoms): 11 s on 16 vCPUs (Intel Xeon).", "melt, quench and vibrations of the glass with PET-MAD, 6 runs (110 atoms): 1,744 to 3,877 s each on 4 vCPUs (AMD EPYC).", "r²SCAN relaxation of the glass in our DFT code, 6 runs (110 atoms): 116 to 485 s each on 16 vCPUs (AMD EPYC, Intel Xeon).", "levels of the glass in our DFT code, once with HSE06 and twice with dielectric-dependent PBE0, 6 runs (110 atoms): 393 to 853 s each on 16 vCPUs (AMD EPYC, Intel Xeon).", "melt and quench of the insulator on the channel with PET-MAD, 10 runs (287 atoms): 1,226 to 1,706 s each on 16 vCPUs (AMD EPYC).", "r²SCAN relaxation of the stack in our DFT code, 10 runs (377 atoms): 458 to 959 s each on 16 vCPUs (Intel Xeon)."]}